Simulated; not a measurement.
{"formula": "NaBaAsF6", "space_group": "P312", "property": "spin–orbit splittings at the band edges", "method": {"name": "r²SCAN with spin–orbit coupling", "program": "dft", "known_error": "In our tests on 11 semiconductors with no atom heavier than tellurium, r²SCAN's split-off energies were typically 5% under the measured ones (in Carrier and Wei, arXiv:cond-mat/0403409), while its gaps are usually too narrow, and its spin splittings have had only one test against measurement (Sakano et al., arXiv:1205.3005)."}, "notes": ["The bands, and so the gap, were made self-consistent with spin–orbit coupling, with no atom moved.", "Coordinates of k are in the reciprocal axes of the conventional cell.", "The remaining notes are on the crystal's structure and ground state.", "The gap of a halide in r²SCAN is typically 25 to 35% too narrow, by our tests."], "values": {"r²SCAN_gap_without_the_coupling_eV": 4.95, "r²SCAN_gap_with_the_coupling_eV": 4.92, "valence_top_at": "near k = (0.33, 0.33, 0.21)", "conduction_bottom_at": "A", "valence_spin_splitting_meV": 26, "conduction_spin_splitting_meV": 0, "conduction_spin_splitting_coefficient_α_eV_Å": "under 0.05"}, "structure": {"cell": {"a": 5.705, "c": 5.519}, "sites": [["Na", "1a", 0, 0, 0], ["Ba", "1d", "1/3", "2/3", 0.5], ["As", "1e", "2/3", "1/3", 0], ["F", "6l", 0.361, 0.0448, 0.7886]], "relaxed_in": "r²SCAN", "starting_structure": "a calculated one from the Alexandria database"}, "ground_state": {"method": "r²SCAN", "program": "dft", "energy_above_hull_meV_per_atom": 116, "magnetic_order": "none"}, "notes_on_the_results": {"notes": ["Without the coupling, neither edge is a threefold level that lies clear of the other bands, so no split-off energy is given.", "Spins at the valence edge: the band's two branches lie 26 meV apart, with their spins along [0 0 1]. The edge is a valley away from the k-points at which time reversal makes them meet, so it has no linear coefficient.", "Spins at the conduction edge: the band's two branches lie within 1 meV of each other. Near A they have no splitting that is linear in k, or one with a coefficient under 0.05 eV Å. The fit gives about 0.033, which is too small to be resolved here."]}, "run_times": {"this_property": ["r²SCAN+SOC single point with band energies (9 atoms, 4×4×4 k-mesh, with a search for the band edges over many further k-points): 16 s on 16 vCPUs (Intel Xeon)."]}}